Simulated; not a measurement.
{"formula": "Ba2PdO4", "space_group": "I4/mmm", "property": "relaxed structure and formation energy", "method": {"name": "r²SCAN", "program": "dft", "known_error": "On oxides and halides in our tests, it missed measured formation enthalpies by 0.07 eV per atom and volumes by 1% on average. Its competing phases and elements may have used any of our builds. Put on one zero, their energies agreed within 0.13 meV per atom in nine of ten, but about one magnetic run in fifty ended in another state."}, "notes": ["A learned potential took the relaxation's first steps, and DFT finished it. No distortion of lower symmetry was looked for, except any that an order of spins or orbitals brings, so the crystal may be unstable against one.", "The hull is built from a list of measured and predicted phases of these elements, in the same method. Most of those were relaxed by a learned potential and then loosely by DFT, which in a few left the potential's cell as it was.", "In our tests the cohesive energies of 22 transition metals missed by 0.4 eV per atom on average, and a compound carries its elements' errors in proportion.", "The states at the Fermi level are averaged over about 0.1 eV.", "A label such as O1 counts that element's sites, in the structure's order.", "The formation energy is relative to bcc Ba, fcc Pd (ferromagnetic in r²SCAN, unlike the real metal; the moments lower that metal by about 10 meV per Pd atom) and O₂ molecules.", "Our list of phases has no other structure of this formula, so none was compared.", "Without a U, r²SCAN can turn an insulating oxide or halide with moments into a metal.", "r²SCAN can give a metal moments that are too large, or that the real one lacks, and can choose the wrong order."], "caution": "Some of these results are doubtful; see the notes after them.", "values": {"formation_energy_eV_per_atom": -1.975, "energy_above_hull_meV_per_atom": 46, "cohesive_energy_eV_per_atom": 4.77, "band_gap_eV": 0.0, "states_at_fermi_level_per_eV_per_atom": 0.53, "unenhanced_sommerfeld_coefficient_mJ_per_K2_per_mol_of_atoms": 1.24, "density_g_per_cm3": 6.78, "volume_Å3_per_atom": 15.57, "magnetic_order": "ferromagnetic", "kind_of_order_is_decided_in_this_method": false, "net_moment_μB_per_formula_unit": 0.16, "dimensions_of_bonding": 3, "is_polar": false, "nearest_neighbours_Å": {"Pd–O": 2.03, "Ba–O": 2.67}, "neighbours": {"Ba": "9 O (1 at 2.67, 4 at 2.77 and 4 at 2.88 Å)", "Pd": "6 O at 2.03 Å [PdO₆ octahedron]", "O1": "2 Pd at 2.03 Å (180° apart) and 4 Ba at 2.77 Å", "O2": "1 Pd at 2.03 Å and 5 Ba (1 at 2.67 and 4 at 2.88 Å)"}, "shortest_distances_of_other_pairs_Å": {"Ba–Pd": 3.44, "Ba–Ba": 3.76}, "lowest_mixture_of_other_formulas": [{"formula": "Ba5Pd2O9", "space_group": "P321", "share_of_atoms": 0.762, "formation_energy_eV_per_atom": -2.133, "structure_is_by_analogy": true}, {"formula": "BaPdO3", "space_group": "P6_3cm", "share_of_atoms": 0.238, "formation_energy_eV_per_atom": -1.664, "structure_is_by_analogy": true}], "energy_above_that_mixture_meV_per_atom": 46}, "structure": {"cell": {"a": 4.07, "c": 13.164}, "sites": [["Ba", "4e", 0, 0, 0.3573], ["Pd", "2a", 0, 0, 0], ["O", "4c", 0, 0.5, 0], ["O", "4e", 0, 0, 0.1544]], "relaxed_in": "r²SCAN", "before_relaxation": {"source": "a calculated one from the Alexandria database", "space_group": "I4/mmm", "cell": {"a": 4.148, "c": 13.271}, "sites": [["Ba", "4e", 0, 0, 0.3583], ["Pd", "2a", 0, 0, 0], ["O", "4c", 0, 0.5, 0], ["O", "4e", 0, 0, 0.1556]]}}, "notes_on_the_results": {"notes": ["Another state ties with parallel spins, which are shown by convention.", "Through its 9 O, Ba shares faces with 5 Ba and 4 Pd, edges with 4 Ba, and corners with 8 Ba and 1 Pd. Through its 6 O, Pd shares faces with 8 Ba, and corners with 2 Ba and 4 Pd (Pd–O–Pd 180°).", "The relaxed crystal is itself among the listed phases, one from Alexandria.", "The magnetic order is undecided, since the lowest states are too close to rank with confidence."]}, "run_times": {"relaxation_and_ground_state": ["The learned potential PET-MAD, first guess at the structure, which DFT may not use (7 atoms): 17 s on 4 vCPUs (AMD EPYC).", "r²SCAN single point, 10 runs: from 7 s (7 atoms, 243 k-points, light settings) to 25 s (7 atoms, 800 k-points, spin-polarised) on 4 vCPUs (AMD EPYC), summing to 2.5 min.", "r²SCAN single point, 3 runs (spin-polarised): from 10 s (14 atoms, 144 k-points, light settings) to 26 s (28 atoms, 196 k-points) on 16 vCPUs (AMD EPYC), summing to 48 s.", "r²SCAN relaxation (7 atoms, 400 k-points, spin-polarised, 5 steps): 11 s on 16 vCPUs (AMD EPYC).", "r²SCAN single point with band energies (7 atoms, 784 k-points, bands at 184 k-points, spin-polarised): 16 s on 16 vCPUs (AMD EPYC).", "Together these used 31 vCPU-minutes."]}}